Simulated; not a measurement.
{"formula": "Ca2Mn2N3", "space_group": "C2/m", "property": "electric field gradients and quadrupole couplings", "method": {"name": "r²SCAN", "program": "dft", "known_error": "In our tests on 74 crystals, none a known magnet or with a U, 83 quadrupole couplings lay typically 10% from the measured ones, but small ones can be far off, and in four salts with nearly degenerate d orbitals Fe's Mössbauer splittings were mostly 1.6 to 3 times too large."}, "notes": ["The gradients are for atoms at rest. Vzz is the tensor's principal value of largest size. A coupling is the size of eQVzz/h, for the isotope's tabulated quadrupole moment Q (Stone, IAEA, INDC(NDS)-0833, 2021). A site's number counts its element's sites in the structure's order.", "The gradients are those of the magnetic state, whose order, uneven filling of the orbitals or slight distortion can give a site a gradient or an asymmetry that the structure's symmetry forbids. Where it makes a site's atoms differ, the largest is given. An NQR line leaves out the hyperfine field of that order, which would split it.", "The remaining notes are on the crystal's structure and ground state.", "r²SCAN can give a metal moments that are too large, or that the real one lacks, and can choose the wrong order."], "caution": "Some of these results are doubtful; see the notes after them.", "values": {"sites": {"Ca": {"Vzz_1e21_V_per_m2": -4.37, "asymmetry": 0.51, "isotope": "43Ca", "quadrupole_coupling_size_MHz": 4.31, "highest_NQR_line_MHz": 0.9}, "Mn": {"Vzz_1e21_V_per_m2": -4.96, "asymmetry": 0.01, "Vzz_axis": "towards a neighbouring N", "isotope": "55Mn", "quadrupole_coupling_size_MHz": 39.6, "highest_NQR_line_MHz": 11.9}, "N1": {"Vzz_1e21_V_per_m2": -1.13, "asymmetry": 0.19, "isotope": "14N", "quadrupole_coupling_size_MHz": 0.557, "highest_NQR_line_MHz": 0.444}, "N2": {"Vzz_1e21_V_per_m2": -2.0, "asymmetry": 0.11, "isotope": "14N", "quadrupole_coupling_size_MHz": 0.989, "highest_NQR_line_MHz": 0.769}}}, "structure": {"cell": {"a": 10.729, "b": 3.254, "c": 5.572, "beta": 106.84}, "sites": [["Ca", "4i", 0.3859, 0, 0.6851], ["Mn", "4i", 0.1511, 0, 0.8863], ["N", "2a", 0, 0, 0], ["N", "4i", 0.2837, 0, 0.2407]], "relaxed_in": "r²SCAN", "starting_structure": "a calculated one, made by putting other elements into a structure from the Materials Project or the Crystallography Open Database and relaxing it with the learned potential PET-OMat"}, "ground_state": {"method": "r²SCAN", "program": "dft", "energy_above_hull_meV_per_atom": 10, "magnetic_order": "antiferromagnetic"}, "notes_on_the_results": {"notes": ["By Löwdin's projections, Mn's d orbitals hold 5.45 electrons, and dxy + dx²−y² − (dxz + dyz)/2 − dz² is +0.04, with z along the axis of Vzz. These counts move charge from anions to cations, so they compare only between sites with like neighbours, and to about 0.03 electron. A positive imbalance makes Vzz more positive, but uneven p orbitals, which aren't counted, often outweigh it.", "At Ca, N1 and N2, a coarser mesh of k-points may change the gradient by up to a quarter, or by 0.04 × 10²¹ V/m² where it is small.", "The remaining notes are on the crystal's structure and ground state.", "Without a U, r²SCAN may turn an insulating nitride with moments into a metal: in our tests HSE06 opened a gap of over 0.3 eV in 12 of 40 such metals."]}, "run_times": {"this_property": ["r²SCAN single point with electric field gradients, 2 runs (7 atoms, spin-polarised): 64 s (2,000 k-points) and 2.2 min (4,500 k-points) on 16 vCPUs (AMD EPYC).", "r²SCAN single point (7 atoms, 972 k-points, spin-polarised): 31 s on 16 vCPUs (AMD EPYC).", "Together these used 60 vCPU-minutes."]}}